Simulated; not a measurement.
{"formula": "CoIr", "space_group": "Pnma", "property": "magnetic moments under pressure", "method": {"name": "r²SCAN, from cells of slightly less and more volume with the shape and atoms relaxed, at 0 K", "program": "dft", "known_error": "In our tests of r²SCAN on three strongly magnetic metals, the net moment's fall with pressure was within 12% of the measured one in two of them, but three times too small in YFe₂, and in 29 crystals whose d ln m/d ln V was 1 or more, another meta-GGA found no magnetic order in half, and typically differed by a factor of two in the rest."}, "notes": ["The values leave out spin–orbit coupling.", "The remaining notes are on the crystal's structure and ground state.", "r²SCAN puts the magnetic metals Cr, Fe and Co too low in energy beside many of their compounds, so one that has been made can seem unstable, most of all where that element is among its competing phases.", "r²SCAN can give a metal moments that are too large, or that the real one lacks, and can choose the wrong order."], "caution": "The crystal's structure or ground state is in some doubt; see the notes after the results.", "values": {"log_moment_slope_with_log_volume": 1.65, "hydrostatic_bulk_modulus_GPa": 266}, "structure": {"cell": {"a": 4.556, "b": 4.218, "c": 5.258}, "sites": [["Co", "4c", 0.0796, 0.25, 0.1247], ["Ir", "4c", 0.0858, 0.25, 0.6265]], "relaxed_in": "r²SCAN", "starting_structure": "a calculated one from the Alexandria database"}, "ground_state": {"method": "r²SCAN", "program": "dft", "energy_above_hull_meV_per_atom": 49, "magnetic_order": "ferromagnetic"}, "notes_on_the_results": {"notes": ["With 2% less and more volume (steps of 0.02 in ln V), and the shape and atoms relaxed, in the same magnetic order, the pressure changes by +5.59 and −5.04 GPa, which is a bulk modulus of 266 GPa. Each 1% of volume changes a by 0.29%, b by 0.30% and c by 0.41%.", "The integral of the spin density's size, which is 1.21 μB per atom, changes by −3.29% when squeezed and by +3.31% when stretched, so d ln m/d ln V is 1.65. The net moment changes by −0.070 and +0.072 μB per formula unit.", "The remaining notes are on the crystal's structure and ground state.", "Another structure of this formula, one from the Materials Project in space group P-6m2, lies 38 meV per atom below the crystal."]}, "run_times": {"this_property": ["r²SCAN relaxation in a fixed cell, 8 runs (8 atoms, 864 k-points, spin-polarised): from 16 s (1 step) to 33 s (4 steps) on 16 vCPUs, summing to 3.4 min."]}}